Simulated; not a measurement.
{"pair": "Sc–Lu", "atomic_numbers": [21, 71], "series": ["Short-range repulsion between Sc and another atom", "Short-range repulsion between Lu and another atom"], "about": "The energy of two neutral atoms as they're pushed together, over that of the separate atoms in the same method. It sets how an ion scatters and slows in plasma etching, sputtering and implantation. Each value is that of the lowest electronic state found with the nuclei at rest. A real collision can be too fast to stay in that state, and can eject electrons, and in a solid the neighbours change the last few eV.", "method": "All-electron calculations in PySCF, spin-unrestricted, with scalar relativity (spin-free X2C), Gaussian nuclei, density fitting and no spin–orbit coupling. The basis is Dyall's uncontracted all-electron triple-zeta one, to which we added even-tempered diffuse functions, and d and f functions in its gaps. It has no counterpoise correction. Of the functionals, r²SCAN is the main one, and only ωB97M-V has a term for dispersion.", "search": "At each distance r²SCAN searched the spins and the numbers of filled σ, π, δ and φ orbitals, in the like double-zeta basis, with real orbitals and the symmetry C2v. It moved one electron at a time, tried the neighbouring distances' configurations and orbitals, and tried opposite spins on the two atoms. The other methods ranked up to twelve of its configurations within 2 eV of its lowest, in that basis. Its own lowest few and each of theirs were then run in the triple-zeta basis, where each method gives its lowest. They all start from r²SCAN's orbitals, so they can miss a state that it puts higher or lacks, as where Hartree–Fock would part the two spins further, or slide into another of the same symmetry. No solution's stability was tested, so one may be a saddle point, and too high. For each free atom, up to eight within 2 eV were run in every method. A d-block atom was also run from every high-spin filling of its s and d orbitals, and of their hybrids. Under about 100 eV, Hartree–Fock then made a like search of its own for the pair, and gives the lower of its two results. MP2 and CCSD(T) weren't run on that search's states.", "correlated_methods": "CCSD(T) is unrestricted MP2 in the triple-zeta basis, plus the difference between CCSD(T) and MP2 in the double-zeta one, without its highest empty orbitals. For the pair it's the lowest over the configurations that are lowest in r²SCAN, ωB97M-V or MP2. A run with an amplitude over 0.6 has broken down, and isn't counted, for the pair or for an atom. CCSD(T) also needs the same Hartree–Fock determinant in both bases. So under 100 eV it isn't given where a jump in the difference between their MP2 correlation energies suggests otherwise, as at about 0.2% of points. MP2 and CCSD(T) correlate the outer 36 of the 92 electrons, and are given only at distances where a gap still lies between those and the rest. In MP2 tests of four heavy pairs that freeze shallow shells, that raised the repulsion by up to 4% at 20 to 110 eV, and by up to 16% at a few eV.", "formulas": "ZBL, Kr–C and Molière aren't calculations of this pair. They're the general screened Coulomb formulas that simulators of sputtering and implantation use, with the last two on Firsov's screening length, as in SDTrimSP's manual (Mutzke et al., report IPP 2019-02).", "numerical_checks": "A sample of 89 pairs was searched again, about twice as widely. Atoms with open d shells are the hardest to search, and there is one such atom in 39 of those pairs, and two in 14. Of the sample's 1845 distances, the second search was over 0.05 eV lower at 5 (at worst by 0.08 eV, for Mg–La at 2.2 Å, or 4% of its energy of 2.11 eV), and the first at 4 (at worst by 0.12 eV, for Br–Zr at 2 Å, or 7.1% of its energy of -1.67 eV). At 24 test geometries of 12 pairs, a much finer grid, exact integrals on the same density, and dropping fewer nearly dependent functions each moved r²SCAN's repulsion by at most 0.004 eV, and at most 0.7%.", "lab_check": "This sort of pair hasn't been checked against measurements, which we have only for pairs of noble gases. Pairs of noble gases missed our check against 26 curves of 14 pairs, which were fitted to the scattering of fast beams between 1954 and 1974, and mostly come from one review (Leonas, Sov. Phys. Usp. 15, 266 (1973)). At the middles of those curves, from 0.4 to 78 eV, r²SCAN's closest approach is off by a mean 5.4% (the mark was 5%, the signed mean is +3.7% and the worst 13%), CCSD(T)'s by 5.4% and the ZBL formula's by 9.7%. In its changes between pairs, of a mean 0.61 Å, r²SCAN is off by 21% (the mark was a third), with the right sign in 219 of the 222 over 0.1 Å.", "doubts": ["Some of these results are doubtful; see the notes after them."], "free_atoms_in_r²SCAN": {"Sc": {"spin": 1, "highest_filled_level_eV": -3.69}, "Lu": {"spin": 1, "highest_filled_level_eV": -2.62}}, "energies_eV": [{"distance_Å": 0.3, "r²SCAN": 8470.4, "LDA": 8454.3, "PBE0": 8466.6, "ωB97M-V": 8471.6, "Hartree–Fock": 8469.8, "ZBL": 9265.5, "Kr–C": 8686.6, "Molière": 9217.2}, {"distance_Å": 0.35, "r²SCAN": 5637.8, "LDA": 5624.7, "PBE0": 5635.1, "ωB97M-V": 5639.6, "Hartree–Fock": 5637.1, "ZBL": 6216.8, "Kr–C": 5813.1, "Molière": 6452.1}, {"distance_Å": 0.4, "r²SCAN": 3857.3, "LDA": 3846.2, "PBE0": 3855.2, "ωB97M-V": 3859.1, "Hartree–Fock": 3857.1, "ZBL": 4316.7, "Kr–C": 4016.7, "Molière": 4657.8}, {"distance_Å": 0.45, "r²SCAN": 2680.9, "LDA": 2671.9, "PBE0": 2679.4, "ωB97M-V": 2682.6, "Hartree–Fock": 2680.4, "MP2": 2679.1, "CCSD(T)": 2680.0, "ZBL": 3080.8, "Kr–C": 2848.0, "Molière": 3436.9}, {"distance_Å": 0.5, "r²SCAN": 1906.6, "LDA": 1899.1, "PBE0": 1905.9, "ωB97M-V": 1908.4, "Hartree–Fock": 1907.1, "MP2": 1903.9, "CCSD(T)": 1905.5, "ZBL": 2248.4, "Kr–C": 2063.2, "Molière": 2577.3}, {"distance_Å": 0.6, "r²SCAN": 1036.4, "LDA": 1030.5, "PBE0": 1036.5, "ωB97M-V": 1038.5, "Hartree–Fock": 1039.9, "MP2": 1033.6, "CCSD(T)": 1036.3, "ZBL": 1261.8, "Kr–C": 1139.9, "Molière": 1499.6}, {"distance_Å": 0.7, "r²SCAN": 599.0, "LDA": 594.2, "PBE0": 599.7, "ωB97M-V": 601.5, "Hartree–Fock": 605.2, "MP2": 596.5, "CCSD(T)": 600.1, "ZBL": 746.3, "Kr–C": 664.0, "Molière": 900.4}, {"distance_Å": 0.8, "r²SCAN": 353.6, "LDA": 349.6, "PBE0": 354.7, "ωB97M-V": 356.3, "Hartree–Fock": 361.7, "MP2": 350.6, "CCSD(T)": 355.1, "ZBL": 458.9, "Kr–C": 402.1, "Molière": 552.6}, {"distance_Å": 0.9, "r²SCAN": 213.1, "LDA": 209.4, "PBE0": 214.8, "ωB97M-V": 216.3, "Hartree–Fock": 223.3, "MP2": 208.7, "CCSD(T)": 215.0, "ZBL": 290.9, "Kr–C": 250.5, "Molière": 344.6}, {"distance_Å": 1.0, "r²SCAN": 131.8, "LDA": 128.7, "PBE0": 133.6, "ωB97M-V": 134.8, "Hartree–Fock": 142.6, "MP2": 128.1, "CCSD(T)": 133.9, "ZBL": 189.1, "Kr–C": 159.5, "Molière": 217.6}, {"distance_Å": 1.1, "r²SCAN": 83.83, "LDA": 81.31, "PBE0": 85.32, "ωB97M-V": 86.48, "Hartree–Fock": 92.9, "MP2": 81.5, "CCSD(T)": 86.23, "ZBL": 125.7, "Kr–C": 103.2, "Molière": 138.8}, {"distance_Å": 1.2, "r²SCAN": 53.9, "LDA": 51.63, "PBE0": 55.29, "ωB97M-V": 56.39, "Hartree–Fock": 62.43, "MP2": 52.4, "CCSD(T)": 56.36, "ZBL": 85.14, "Kr–C": 67.58, "Molière": 89.3}, {"distance_Å": 1.3, "r²SCAN": 34.94, "LDA": 32.86, "PBE0": 36.2, "ωB97M-V": 37.27, "Hartree–Fock": 42.83, "MP2": 33.96, "CCSD(T)": 37.35, "ZBL": 58.7, "Kr–C": 44.69, "Molière": 57.85}, {"distance_Å": 1.4, "r²SCAN": 22.61, "LDA": 20.71, "PBE0": 23.75, "ωB97M-V": 24.78, "Hartree–Fock": 29.77, "MP2": 22.07, "CCSD(T)": 24.86, "ZBL": 41.13, "Kr–C": 29.79, "Molière": 37.69}, {"distance_Å": 1.5, "r²SCAN": 14.55, "LDA": 12.83, "PBE0": 15.58, "ωB97M-V": 16.56, "Hartree–Fock": 20.69, "MP2": 14.42, "CCSD(T)": 16.59, "ZBL": 29.25, "Kr–C": 19.98, "Molière": 24.69}, {"distance_Å": 1.6, "r²SCAN": 9.314, "LDA": 7.731, "PBE0": 10.25, "ωB97M-V": 10.99, "Hartree–Fock": 14.5, "MP2": 9.127, "CCSD(T)": 11.1, "ZBL": 21.08, "Kr–C": 13.47, "Molière": 16.24}, {"distance_Å": 1.8, "r²SCAN": 3.424, "LDA": 1.907, "PBE0": 3.992, "ωB97M-V": 4.517, "Hartree–Fock": 7.565, "MP2": 3.175, "CCSD(T)": 4.523, "ZBL": 11.34, "Kr–C": 6.2, "Molière": 7.11}, {"distance_Å": 2.0, "r²SCAN": 0.911, "LDA": -0.328, "PBE0": 1.406, "ωB97M-V": 1.905, "Hartree–Fock": 4.123, "MP2": 0.828, "CCSD(T)": 1.787, "ZBL": 6.347, "Kr–C": 2.892, "Molière": 3.151}, {"distance_Å": 2.2, "r²SCAN": -0.225, "LDA": -1.108, "PBE0": 0.165, "ωB97M-V": 0.804, "Hartree–Fock": 2.179, "MP2": 0.066, "CCSD(T)": 0.706, "ZBL": 3.664, "Kr–C": 1.363, "Molière": 1.411}, {"distance_Å": 2.4, "r²SCAN": -0.977, "LDA": -1.818, "PBE0": -0.652, "ωB97M-V": 0.029, "Hartree–Fock": 0.797, "MP2": -0.025, "CCSD(T)": -0.081, "ZBL": 2.166, "Kr–C": 0.648, "Molière": 0.637}], "closest_approach": {"about": "The turning point of a head-on collision with that energy in the centre-of-mass frame, by interpolating each method's energies.", "values": [{"energy_eV": 1, "distance_Å": {"r²SCAN": 1.989, "LDA": 1.86, "PBE0": 2.053, "ωB97M-V": 2.162, "Hartree–Fock": 2.361, "MP2": 1.976, "CCSD(T)": 2.141, "ZBL": 2.707, "Kr–C": 2.283, "Molière": 2.286}, "formulas'_errors_in_%_of_r²SCAN's_distance": {"ZBL": 36.1, "Kr–C": 14.8, "Molière": 14.9}, "of_the_methods_but_Hartree–Fock": {"spread_in_%_of_r²SCAN's_distance": 15.2, "against_ZBL": "all stop the atoms closer together"}}, {"energy_eV": 3, "distance_Å": {"r²SCAN": 1.824, "LDA": 1.745, "PBE0": 1.859, "ωB97M-V": 1.894, "Hartree–Fock": 2.106, "MP2": 1.81, "CCSD(T)": 1.889, "ZBL": 2.275, "Kr–C": 1.99, "Molière": 2.012}, "formulas'_errors_in_%_of_r²SCAN's_distance": {"ZBL": 24.7, "Kr–C": 9.1, "Molière": 10.3}, "of_the_methods_but_Hartree–Fock": {"spread_in_%_of_r²SCAN's_distance": 8.2, "against_ZBL": "all stop the atoms closer together"}}, {"energy_eV": 10, "distance_Å": {"r²SCAN": 1.584, "LDA": 1.55, "PBE0": 1.606, "ωB97M-V": 1.622, "Hartree–Fock": 1.712, "MP2": 1.581, "CCSD(T)": 1.624, "ZBL": 1.842, "Kr–C": 1.676, "Molière": 1.717}, "formulas'_errors_in_%_of_r²SCAN's_distance": {"ZBL": 16.3, "Kr–C": 5.8, "Molière": 8.4}, "of_the_methods_but_Hartree–Fock": {"spread_in_%_of_r²SCAN's_distance": 4.7, "against_ZBL": "all stop the atoms closer together"}}, {"energy_eV": 30, "distance_Å": {"r²SCAN": 1.335, "LDA": 1.32, "PBE0": 1.345, "ωB97M-V": 1.353, "Hartree–Fock": 1.398, "MP2": 1.329, "CCSD(T)": 1.354, "ZBL": 1.492, "Kr–C": 1.398, "Molière": 1.454}, "formulas'_errors_in_%_of_r²SCAN's_distance": {"ZBL": 11.8, "Kr–C": 4.7, "Molière": 8.9}, "of_the_methods_but_Hartree–Fock": {"spread_in_%_of_r²SCAN's_distance": 2.5, "against_ZBL": "all stop the atoms closer together"}}, {"energy_eV": 100, "distance_Å": {"r²SCAN": 1.061, "LDA": 1.055, "PBE0": 1.064, "ωB97M-V": 1.067, "Hartree–Fock": 1.082, "MP2": 1.054, "CCSD(T)": 1.066, "ZBL": 1.158, "Kr–C": 1.107, "Molière": 1.174}, "formulas'_errors_in_%_of_r²SCAN's_distance": {"ZBL": 9.2, "Kr–C": 4.4, "Molière": 10.7}, "of_the_methods_but_Hartree–Fock": {"spread_in_%_of_r²SCAN's_distance": 1.2, "against_ZBL": "all stop the atoms closer together"}}, {"energy_eV": 300, "distance_Å": {"r²SCAN": 0.832, "LDA": 0.829, "PBE0": 0.833, "ωB97M-V": 0.834, "Hartree–Fock": 0.838, "MP2": 0.83, "CCSD(T)": 0.833, "ZBL": 0.893, "Kr–C": 0.861, "Molière": 0.93}, "formulas'_errors_in_%_of_r²SCAN's_distance": {"ZBL": 7.3, "Kr–C": 3.5, "Molière": 11.8}, "of_the_methods_but_Hartree–Fock": {"spread_in_%_of_r²SCAN's_distance": 0.5, "against_ZBL": "all stop the atoms closer together"}}, {"energy_eV": 1000, "distance_Å": {"r²SCAN": 0.606, "LDA": 0.605, "PBE0": 0.606, "ωB97M-V": 0.607, "Hartree–Fock": 0.607, "MP2": 0.606, "CCSD(T)": 0.606, "ZBL": 0.643, "Kr–C": 0.623, "Molière": 0.679}, "formulas'_errors_in_%_of_r²SCAN's_distance": {"ZBL": 6.1, "Kr–C": 2.8, "Molière": 12.0}, "of_the_methods_but_Hartree–Fock": {"spread_in_%_of_r²SCAN's_distance": 0.2, "against_ZBL": "all stop the atoms closer together"}}, {"energy_eV": 3000, "distance_Å": {"r²SCAN": 0.4342, "LDA": 0.4338, "PBE0": 0.4341, "ωB97M-V": 0.4343, "Hartree–Fock": 0.4342, "ZBL": 0.4541, "Kr–C": 0.4422, "Molière": 0.4733}, "formulas'_errors_in_%_of_r²SCAN's_distance": {"ZBL": 4.6, "Kr–C": 1.8, "Molière": 9.0}, "of_the_methods_but_Hartree–Fock": {"spread_in_%_of_r²SCAN's_distance": 0.1, "against_ZBL": "all stop the atoms closer together"}}]}, "momentum_transfer_cross_section": {"about": "The classical scattering integral of 1 − cos θ over the impact area, at that energy in the centre-of-mass frame, by our own quadrature. A calculated curve counts only where it's positive, so the pair's attraction is left out. The nuclear stopping is the energy that the moving atom loses to one at rest, integrated over the impact area, and so is that area times half its loss in a head-on collision. It's for the elements' mean masses, and leaves out electronic stopping.", "values": [{"energy_eV": 100, "area_Å²": {"r²SCAN": 4.09, "LDA": 4.05, "PBE0": 4.13, "ωB97M-V": 4.15, "MP2": 4.05, "CCSD(T)": 4.15, "ZBL": 4.91, "Kr–C": 4.45, "Molière": 4.93}, "formulas'_errors_in_%_of_r²SCAN's_area": {"ZBL": 19.9, "Kr–C": 8.6, "Molière": 20.4}, "nuclear_stopping": {"Sc on Lu": {"energy_in_the_laboratory_eV": 126, "eV_Å²": {"r²SCAN": 167.0, "ZBL": 201.0}}, "Lu on Sc": {"energy_in_the_laboratory_eV": 489, "eV_Å²": {"r²SCAN": 651.0, "ZBL": 781.0}}}}, {"energy_eV": 300, "area_Å²": {"r²SCAN": 2.57, "LDA": 2.55, "PBE0": 2.58, "ωB97M-V": 2.58, "MP2": 2.54, "CCSD(T)": 2.58, "ZBL": 2.99, "Kr–C": 2.77, "Molière": 3.19}, "formulas'_errors_in_%_of_r²SCAN's_area": {"ZBL": 16.4, "Kr–C": 8.0, "Molière": 24.2}, "nuclear_stopping": {"Sc on Lu": {"energy_in_the_laboratory_eV": 377, "eV_Å²": {"r²SCAN": 315.0, "ZBL": 366.0}}, "Lu on Sc": {"energy_in_the_laboratory_eV": 1468, "eV_Å²": {"r²SCAN": 1230.0, "ZBL": 1430.0}}}}, {"energy_eV": 1000, "area_Å²": {"r²SCAN": 1.42, "LDA": 1.42, "PBE0": 1.43, "ωB97M-V": 1.43, "MP2": 1.42, "CCSD(T)": 1.42, "ZBL": 1.61, "Kr–C": 1.51, "Molière": 1.79}, "formulas'_errors_in_%_of_r²SCAN's_area": {"ZBL": 12.9, "Kr–C": 5.9, "Molière": 25.4}, "nuclear_stopping": {"Sc on Lu": {"energy_in_the_laboratory_eV": 1257, "eV_Å²": {"r²SCAN": 583.0, "ZBL": 658.0}}, "Lu on Sc": {"energy_in_the_laboratory_eV": 4892, "eV_Å²": {"r²SCAN": 2270.0, "ZBL": 2560.0}}}}, {"energy_eV": 3000, "area_Å²": {"r²SCAN": 0.754, "LDA": 0.752, "PBE0": 0.754, "ωB97M-V": 0.754, "ZBL": 0.837, "Kr–C": 0.791, "Molière": 0.928}, "formulas'_errors_in_%_of_r²SCAN's_area": {"ZBL": 11.0, "Kr–C": 4.9, "Molière": 23.1}, "nuclear_stopping": {"Sc on Lu": {"energy_in_the_laboratory_eV": 3771, "eV_Å²": {"r²SCAN": 925.0, "ZBL": 1030.0}}, "Lu on Sc": {"energy_in_the_laboratory_eV": 14676, "eV_Å²": {"r²SCAN": 3600.0, "ZBL": 4000.0}}}}]}, "electronic_states": {"about": "In r²SCAN. The screening is the energy as a share of the bare nuclei's repulsion. The spin is the excess of electrons with one spin over those with the other, or 2S. Where S² is well over S(S + 1), the determinant mixes several spin states, and its spin needn't be the true ground state's. Other methods' spins are given where their lowest configuration's differs. A dipole is positive if the second atom's end is. The next configuration's energy is over the lowest's, and is given only where one that was run lies within 1 eV. It has to differ in its numbers of σ, π, δ or φ electrons, or of doubly filled orbitals.", "values": [{"distance_Å": 0.3, "screening": 0.118, "electrons": "33 σ, 39 π, 16 δ, 4 φ", "spin": 2, "S²": 2.01, "highest_filled_level_eV": -4.57, "dipole_D": 0.6, "next_configuration_eV": 0.56, "starts_tried": 15}, {"distance_Å": 0.35, "screening": 0.0919, "electrons": "33 σ, 39 π, 16 δ, 4 φ", "spin": 2, "S²": 2.01, "highest_filled_level_eV": -4.39, "dipole_D": -0.17, "spin_in_other_methods": {"Hartree–Fock": 4}, "next_configuration_eV": 0.14, "starts_tried": 16}, {"distance_Å": 0.4, "screening": 0.0719, "electrons": "34 σ, 38 π, 16 δ, 4 φ", "spin": 2, "S²": 2.13, "highest_filled_level_eV": -5.32, "dipole_D": 0.08, "starts_tried": 14}, {"distance_Å": 0.45, "screening": 0.0562, "electrons": "34 σ, 38 π, 16 δ, 4 φ", "spin": 2, "S²": 2.07, "highest_filled_level_eV": -5.1, "dipole_D": -0.04, "starts_tried": 14}, {"distance_Å": 0.5, "screening": 0.0444, "electrons": "34 σ, 38 π, 16 δ, 4 φ", "spin": 2, "S²": 2.03, "highest_filled_level_eV": -5.0, "dipole_D": -0.23, "next_configuration_eV": 0.97, "starts_tried": 14}, {"distance_Å": 0.6, "screening": 0.029, "electrons": "34 σ, 38 π, 16 δ, 4 φ", "spin": 2, "S²": 2.0, "highest_filled_level_eV": -4.92, "dipole_D": -0.17, "next_configuration_eV": 0.81, "starts_tried": 14}, {"distance_Å": 0.7, "screening": 0.0195, "electrons": "34 σ, 38 π, 16 δ, 4 φ", "spin": 2, "S²": 2.01, "highest_filled_level_eV": -4.77, "dipole_D": -0.07, "next_configuration_eV": 0.83, "starts_tried": 15}, {"distance_Å": 0.8, "screening": 0.0132, "electrons": "34 σ, 38 π, 16 δ, 4 φ", "spin": 2, "S²": 2.02, "highest_filled_level_eV": -4.46, "dipole_D": -0.08, "next_configuration_eV": 0.37, "starts_tried": 18}, {"distance_Å": 0.9, "screening": 0.00893, "electrons": "36 σ, 36 π, 16 δ, 4 φ", "spin": 0, "S²": 0.0, "highest_filled_level_eV": -4.39, "dipole_D": -0.83, "spin_in_other_methods": {"Hartree–Fock": 4}, "next_configuration_eV": 0.43, "starts_tried": 16}, {"distance_Å": 1.0, "screening": 0.00614, "electrons": "36 σ, 36 π, 16 δ, 4 φ", "spin": 0, "S²": 0.0, "highest_filled_level_eV": -3.82, "dipole_D": -0.04, "spin_in_other_methods": {"Hartree–Fock": 2}, "next_configuration_eV": 0.44, "starts_tried": 18}, {"distance_Å": 1.1, "screening": 0.00429, "electrons": "36 σ, 38 π, 14 δ, 4 φ", "spin": 4, "S²": 6.01, "highest_filled_level_eV": -3.82, "dipole_D": -0.39, "spin_in_other_methods": {"MP2": 0}, "next_configuration_eV": 0.17, "starts_tried": 22}, {"distance_Å": 1.2, "screening": 0.00301, "electrons": "36 σ, 38 π, 14 δ, 4 φ", "spin": 4, "S²": 6.01, "highest_filled_level_eV": -3.62, "dipole_D": -0.45, "next_configuration_eV": 0.71, "starts_tried": 23}, {"distance_Å": 1.3, "screening": 0.00212, "electrons": "36 σ, 38 π, 14 δ, 4 φ", "spin": 4, "S²": 6.01, "highest_filled_level_eV": -3.11, "dipole_D": -0.53, "next_configuration_eV": 0.67, "starts_tried": 22}, {"distance_Å": 1.4, "screening": 0.00147, "electrons": "36 σ, 38 π, 14 δ, 4 φ", "spin": 4, "S²": 6.01, "highest_filled_level_eV": -2.69, "dipole_D": -0.59, "next_configuration_eV": 0.61, "starts_tried": 23}, {"distance_Å": 1.5, "screening": 0.00102, "electrons": "36 σ, 38 π, 14 δ, 4 φ", "spin": 4, "S²": 6.01, "highest_filled_level_eV": -2.43, "dipole_D": -0.61, "next_configuration_eV": 0.36, "starts_tried": 22}, {"distance_Å": 1.6, "screening": 0.000694, "electrons": "36 σ, 38 π, 14 δ, 4 φ", "spin": 4, "S²": 6.02, "highest_filled_level_eV": -2.3, "dipole_D": -0.66, "spin_in_other_methods": {"LDA": 0, "ωB97M-V": 0, "MP2": 0, "CCSD(T)": 0}, "next_configuration_eV": 0.12, "starts_tried": 21}, {"distance_Å": 1.8, "screening": 0.000287, "electrons": "37 σ, 38 π, 13 δ, 4 φ", "spin": 4, "S²": 6.02, "highest_filled_level_eV": -2.98, "dipole_D": -2.8, "spin_in_other_methods": {"LDA": 0, "PBE0": 0, "ωB97M-V": 0, "MP2": 0, "CCSD(T)": 0}, "next_configuration_eV": 0.04, "starts_tried": 24}, {"distance_Å": 2.0, "screening": 8.49e-05, "electrons": "37 σ, 38 π, 13 δ, 4 φ", "spin": 4, "S²": 6.05, "highest_filled_level_eV": -2.76, "dipole_D": -2.78, "spin_in_other_methods": {"LDA": 0, "PBE0": 0, "ωB97M-V": 0, "MP2": 0, "CCSD(T)": 0}, "next_configuration_eV": 0.03, "starts_tried": 24}, {"distance_Å": 2.2, "screening": -2.3e-05, "electrons": "38 σ, 38 π, 12 δ, 4 φ", "spin": 4, "S²": 6.03, "highest_filled_level_eV": -3.21, "dipole_D": 0.14, "spin_in_other_methods": {"ωB97M-V": 2, "Hartree–Fock": 2, "MP2": 0}, "next_configuration_eV": 0.04, "starts_tried": 19}, {"distance_Å": 2.4, "screening": -0.000109, "electrons": "38 σ, 38 π, 12 δ, 4 φ", "spin": 4, "S²": 6.04, "highest_filled_level_eV": -3.31, "dipole_D": -0.22, "spin_in_other_methods": {"Hartree–Fock": 2, "MP2": 0}, "next_configuration_eV": 0.26, "starts_tried": 20}]}, "convergence_with_the_basis": [{"distance_Å": 0.45, "r²SCAN_eV": {"double_zeta": 2713.2, "triple_zeta": 2680.9, "quadruple_zeta": 2678.1}, "triple_over_quadruple_in_%": 0.1}, {"distance_Å": 0.8, "r²SCAN_eV": {"double_zeta": 362.5, "triple_zeta": 353.6, "quadruple_zeta": 352.5}, "triple_over_quadruple_in_%": 0.3}, {"distance_Å": 1.3, "r²SCAN_eV": {"double_zeta": 35.67, "triple_zeta": 34.94, "quadruple_zeta": 34.64}, "triple_over_quadruple_in_%": 0.9}, {"distance_Å": 1.8, "r²SCAN_eV": {"double_zeta": 3.502, "triple_zeta": 3.424, "quadruple_zeta": 3.41}, "triple_over_quadruple_in_%": 0.4}], "against_VASP": {"about": "How close VASP's PAW files can come. These are other runs than those above: r²SCAN without spin and with Fermi smearing of 0.3 eV, for the pair and its atoms, so that both codes treat spin and occupations alike. The values are free energies. VASP had its PBE-made files, a cubic box of 11 Å and the stated cutoff. Its error is against PySCF with all electrons, and includes those of its frozen cores, its overlapping spheres, its cutoff and its box, and that of PySCF's basis. The box's reached 3.5% in tests with Cs, at 3 eV. VASP's error is given as a percentage only where the all-electron repulsion is over 3 eV. A null is a run that didn't converge or finish, as VASP's may not where its spheres overlap far.", "values": [{"distance_Å": 1.0, "all_electrons_eV": 131.9, "VASP_eV": {"Sc and Lu_3 at 400 eV": 39.55, "Sc_sv and Lu at 400 eV": 266.1, "Sc_sv_GW and Lu at 900 eV": 188.9}, "error_in_%": {"Sc and Lu_3 at 400 eV": -70.0, "Sc_sv and Lu at 400 eV": 101.8, "Sc_sv_GW and Lu at 900 eV": 43.2}}, {"distance_Å": 1.1, "all_electrons_eV": 83.92, "VASP_eV": {"Sc and Lu_3 at 400 eV": 28.04, "Sc_sv and Lu at 400 eV": 165.5, "Sc_sv_GW and Lu at 900 eV": 122.6}, "error_in_%": {"Sc and Lu_3 at 400 eV": -66.6, "Sc_sv and Lu at 400 eV": 97.2, "Sc_sv_GW and Lu at 900 eV": 46.1}}, {"distance_Å": 1.2, "all_electrons_eV": 54.45, "VASP_eV": {"Sc and Lu_3 at 400 eV": 20.81, "Sc_sv and Lu at 400 eV": 101.9, "Sc_sv_GW and Lu at 900 eV": 78.45}, "error_in_%": {"Sc and Lu_3 at 400 eV": -61.8, "Sc_sv and Lu at 400 eV": 87.3, "Sc_sv_GW and Lu at 900 eV": 44.1}}, {"distance_Å": 1.3, "all_electrons_eV": 35.54, "VASP_eV": {"Sc and Lu_3 at 400 eV": 15.82, "Sc_sv and Lu at 400 eV": 61.79, "Sc_sv_GW and Lu at 900 eV": 48.92}, "error_in_%": {"Sc and Lu_3 at 400 eV": -55.5, "Sc_sv and Lu at 400 eV": 73.9, "Sc_sv_GW and Lu at 900 eV": 37.6}}, {"distance_Å": 1.4, "all_electrons_eV": 23.1, "VASP_eV": {"Sc and Lu_3 at 400 eV": 11.98, "Sc_sv and Lu at 400 eV": 36.85, "Sc_sv_GW and Lu at 900 eV": 29.84}, "error_in_%": {"Sc and Lu_3 at 400 eV": -48.1, "Sc_sv and Lu at 400 eV": 59.5, "Sc_sv_GW and Lu at 900 eV": 29.2}}, {"distance_Å": 1.5, "all_electrons_eV": 14.84, "VASP_eV": {"Sc and Lu_3 at 400 eV": 8.857, "Sc_sv and Lu at 400 eV": 21.69, "Sc_sv_GW and Lu at 900 eV": 18.04}, "error_in_%": {"Sc and Lu_3 at 400 eV": -40.3, "Sc_sv and Lu at 400 eV": 46.2, "Sc_sv_GW and Lu at 900 eV": 21.6}}, {"distance_Å": 1.6, "all_electrons_eV": 9.326, "VASP_eV": {"Sc and Lu_3 at 400 eV": 6.268, "Sc_sv and Lu at 400 eV": 12.64, "Sc_sv_GW and Lu at 900 eV": 10.87}, "error_in_%": {"Sc and Lu_3 at 400 eV": -32.8, "Sc_sv and Lu at 400 eV": 35.5, "Sc_sv_GW and Lu at 900 eV": 16.6}}, {"distance_Å": 1.8, "all_electrons_eV": 3.287, "VASP_eV": {"Sc and Lu_3 at 400 eV": 2.554, "Sc_sv and Lu at 400 eV": 4.12, "Sc_sv_GW and Lu at 900 eV": 3.721}, "error_in_%": {"Sc and Lu_3 at 400 eV": -22.3, "Sc_sv and Lu at 400 eV": 25.3, "Sc_sv_GW and Lu at 900 eV": 13.2}}, {"distance_Å": 2.0, "all_electrons_eV": 0.758, "VASP_eV": {"Sc and Lu_3 at 400 eV": 0.531, "Sc_sv and Lu at 400 eV": 1.043, "Sc_sv_GW and Lu at 900 eV": 0.902}}, {"distance_Å": 2.2, "all_electrons_eV": -0.334, "VASP_eV": {"Sc and Lu_3 at 400 eV": -0.47, "Sc_sv and Lu at 400 eV": -0.204, "Sc_sv_GW and Lu at 900 eV": -0.268}}]}, "notes_on_the_results": {"doubts": ["At 2.4 Å a coupled-cluster amplitude is over 0.25, so one determinant describes the pair poorly, and MP2 and CCSD(T) are less sure there.", "At 1.4, 1.5, 1.6 Å MP2 is over 1.5 eV and over 10% from CCSD(T), so its second order isn't enough there."]}, "run_times": ["a free atom's levels in PySCF, in r²SCAN and then Hartree–Fock, to choose its frozen core, 2 runs (1 atoms): 15 to 18 s each on 16 vCPUs (AMD EPYC).", "all-electron runs of a free atom in PySCF: a search of its configurations in r²SCAN, and then LDA, PBE0, ωB97M-V, Hartree–Fock, MP2 and CCSD(T), 2 runs (1 atoms): 42 to 193 s each on 16 vCPUs (AMD EPYC).", "all-electron runs of the pair at each distance in PySCF: a search of its configurations in r²SCAN, and then LDA, PBE0, ωB97M-V, Hartree–Fock, MP2 and CCSD(T) (2 atoms): 16,411 s on 32 vCPUs (AMD EPYC).", "a search of the pair's configurations, in all-electron Hartree–Fock in PySCF (2 atoms): 10,730 s on 16 vCPUs (AMD EPYC).", "all-electron runs of a free atom in PySCF, from each high-spin filling of its s and d orbitals: r²SCAN, LDA, PBE0, ωB97M-V, Hartree–Fock, MP2 and CCSD(T), 2 runs (1 atoms): 57 to 280 s each on 16 vCPUs (AMD EPYC).", "all-electron r²SCAN single points without spin in PySCF, of the pair and its atoms (2 atoms): 396 s on 16 vCPUs (AMD EPYC)."]}